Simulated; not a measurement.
{"step": "CH3CHCH2* → CH3CHCH* + H*", "face": "Ru(10-15)", "about": "Part of a network of reactions for the thermal atomic layer deposition of Ru on itself. The slab was cut from the crystal at rev-vdW-DF2's lattice (a = 2.711, c = 4.276 Å), and is 7.2 Å thick, with its lowest 50% of atoms held. It has narrow (0001) terraces, between steps of both close-packed sorts. In rev-vdW-DF2's tests of this slab with Cl, CO and an adatom, a finer k-mesh than the energies' moved an energy of adsorption by up to 0.01 eV (0.6%), a wider cell (where the site was the same) by 0.01 eV (0.6%), and more held layers by 0.13 eV (7.0%), where the percentages are of those energies' mean size.", "method": "Plane-wave PAW DFT in our DFT code. rev-vdW-DF2 made the structures and vibrations, from starts that learned potentials proposed, and r²SCAN+rVV10, optB88-vdW and RPBE are single points on those structures. optB88-vdW is close kin to rev-vdW-DF2, so their agreement shows little, and RPBE has no dispersion, so it binds large fragments too weakly. A star marks what is adsorbed. Each fragment is alone in its cell on a clean face, where a film that grows is crowded and rough. Energies are electronic, with no zero-point energy unless they say so. The slab is Ru80, with its lowest 40 atoms held, in a cell of 1.35 nm² by 25 Å, with a dipole correction. Its k-mesh is 2×2 shifted for structures and 3×3 for energies, which are extrapolated from a Gaussian smearing of 0.2 eV. Each energy had a search for lower electronic states. rev-vdW-DF2's also tested for a magnet, and the other methods have spin only where it found one. Wavenumbers are with the slab held still, so by the reduced mass the stretch of a bond to one of its atoms is too low, by up to about half where that atom is much the lighter. Reactants and products are each at their lowest found, and apart, from runs that aren't among those timed here. Free molecules and solids were relaxed in rev-vdW-DF2 too, in cells and meshes of their own, and each method has one cutoff for them and the slab. Atoms count as bonded within 1.22 times the sum of their covalent radii plus 0.1 Å, and hollows of different stacking aren't told apart.", "search": "The learned potential PET-MAD began 18 scans and 40 guesses with the bonds half made, and refined the lowest, which it also tried at 24 other places. Another learned potential climbed from 32 copies of the lowest tops. DFT tried 4 of the lowest paths, and a lower one may exist. Moves between sites and conformers are taken to be faster than the step. One calculator jumped between all these structures, which is the likely cause of any warning on its trajectory's energy.", "known_errors": ["Against 15 barriers of small molecules on Ru, Rh, Ir and NiAl, derived from measurements (three are those of functionals that match molecular beams, one of them RPBE), the mean absolute error was 0.41 eV (46% of the mean size) in rev-vdW-DF2, 0.50 (55%) in r²SCAN+rVV10, 0.35 (39%) in optB88-vdW and 0.16 (18%) in RPBE. On average rev-vdW-DF2 put the 7 from the gas 0.56 eV (77%) too low, the 5 splittings on the surface 0.29 eV (31%) too low and the 3 recombinations 0.28 eV (22%) too high. In rev-vdW-DF2, 29 differences between them of over 0.2 eV (0.87 on average) were 58% off, and 86% had the right sign. So rev-vdW-DF2 missed our pass mark (0.2 eV and 25%, with differences under 50% off and 85% right in sign). RPBE met it. Trends between faces are barely tested. No measured case had a halogen, a precursor or a large ligand, or was on Mo or a silicide.", "A random 162 steps were searched again on PET-MAD alone, about three times as hard and from another seed. In rev-vdW-DF2 its top was over 0.1 eV lower (about 14% of a typical barrier) in 24, and that much higher in 11. Only 10 of the lower ones were converged saddles that lead to the products, and those were at most 0.5 eV lower.", "As a test of the program alone, VASP made r²SCAN+rVV10 single points on the same structures for 1099 steps of smaller fragments without spin. Its barriers differed from our DFT code's by a mean 0.004 eV (0.6% of their mean size), and by at most 0.03."], "outcome": "The top is a saddle that was converged on DFT's forces, with a negative curvature along its mode. DFT relaxations from its two sides gave the structures before and after it. Those could stop at 0.05 eV/Å, so either may be a shelf and no true minimum.", "top_above_the_reactants_eV": {"rev-vdW-DF2": 0.52, "r²SCAN+rVV10": 0.57, "optB88-vdW": 0.55, "RPBE": 0.49, "range": "0.08 eV, 15% of their mean size (0.05 eV without RPBE)"}, "top_above_the_free_molecule_eV": {"rev-vdW-DF2": -1.28, "r²SCAN+rVV10": -1.52, "optB88-vdW": -1.2, "RPBE": -0.45, "range": "1.07 eV, 96% of their mean size (0.32 eV without RPBE)", "signs": "agree"}, "reaction_energy_eV": {"rev-vdW-DF2": -0.02, "r²SCAN+rVV10": -0.09, "optB88-vdW": 0.17, "RPBE": 0.34, "range": "0.43 eV, 277% of their mean size (0.26 eV without RPBE)", "signs": "differ"}, "rates": {"about": "By transition-state theory, at kT/h over the highest in free energy of the top and the two sides, with no tunnelling, diffusion or count of equivalent paths. Where two fragments meet, a constant is per site, and is to be multiplied by both coverages. The adsorbate's atoms vibrate harmonically on a rigid slab, with imaginary modes and those under 50 cm⁻¹ raised to that, which understates the entropy of what is loosely bound.", "°C": [200, 300, 400], "forward": {"rev-vdW-DF2_zero_point_change_to_the_top_eV": -0.13, "rev-vdW-DF2_prefactor_over_the_top_at_300_°C_per_s": "6.5e+12", "log10_rate_constant_per_s": {"rev-vdW-DF2": [8.5, 9.3, 9.9], "r²SCAN+rVV10": [8.1, 9.0, 9.6], "optB88-vdW": [8.3, 9.1, 9.7], "RPBE": [8.9, 9.6, 10.2], "range": [0.8, 0.6, 0.6], "range_without_RPBE": [0.4, 0.3, 0.3]}}, "backward": {"rev-vdW-DF2_zero_point_change_to_the_top_eV": 0.1, "rev-vdW-DF2_prefactor_over_the_top_at_300_°C_per_s": "3.2e+13", "log10_rate_constant_per_s": {"rev-vdW-DF2": [6.7, 7.9, 8.8], "r²SCAN+rVV10": [5.4, 6.9, 7.9], "optB88-vdW": [8.4, 9.3, 10.0], "RPBE": [10.8, 11.3, 11.7], "range": [5.4, 4.4, 3.8], "range_without_RPBE": [3.0, 2.4, 2.1]}}, "from_the_gas": {"about": "Of an ideal gas that is trapped at every collision, and then either leaves or takes this step, on 15 sites a nm².", "collisions_per_site_and_s_at_10_Pa": [12000.0, 11000.0, 10000.0], "log10_chance_per_collision": {"rev-vdW-DF2": [0.0, 0.0, 0.0], "r²SCAN+rVV10": [0.0, 0.0, 0.0], "optB88-vdW": [0.0, 0.0, 0.0], "RPBE": [0.0, -0.1, -0.2], "range": [0.0, 0.1, 0.2], "range_without_RPBE": [0.0, 0.0, 0.0]}}}, "in_rev-vdW-DF2": {"apart": {"CH3CHCH2*": "C to 2 Ru; C to 1 Ru", "CH3CHCH*": "C to 3 Ru; H to 1 Ru (×2); C to 2 Ru", "H*": "H to 2 Ru"}, "along_the_path": {"before": {"eV_against_the_top_on_the_structures_mesh": -0.52, "parting_C1–H3_Å": 1.14, "bonded": "C to 2 Ru; C to 1 Ru"}, "top": {"eV_against_the_top_on_the_structures_mesh": 0.0, "parting_C1–H3_Å": 1.68, "bonded": "C to 2 Ru; H to 1 Ru; C to 1 Ru"}, "after": {"eV_against_the_top_on_the_structures_mesh": -0.54, "parting_C1–H3_Å": 2.73, "bonded": "C to 2 Ru; H to 2 Ru; C to 1 Ru"}}, "at_the_top": {"bonds_to_the_slab_Å": {"C1–Ru(s)": [2.08, 2.2], "H3–Ru(s)": [1.67], "C4–Ru(s)": [2.21]}, "own_bonds_Å": {"C1–H2": 1.1, "C1–C4": 1.42, "C4–H5": 1.1, "C4–C6": 1.51, "C6–H7": 1.1, "C6–H8": 1.1, "C6–H9": 1.1}, "bader_charge_e": -0.32, "bader_charges_e": {"C1": -0.28, "H2": 0.05, "H3": -0.07, "C4": -0.11, "H5": 0.04, "C6": 0.03, "H7": 0.01, "H8": 0.01, "H9": 0.0}, "work_function_eV": {"clean": 4.87, "with_it": 4.61}, "d_band_centre_of_the_bonded_atoms_when_clean_eV": -1.32, "largest_move_of_a_slab_atom_Å": 0.11, "wavenumbers_cm-1": "813i 43 110 152 191 224 327 358 434 602 767 843 906 999 1019 1149 1196 1349 1370 1424 1438 1785 2914 2970 2982 3001 3012", "structure_Å": "C1 0.00 0.00 1.58; H2 0.88 0.15 2.22; H3 -0.76 1.50 1.51; C4 -0.86 -1.08 1.87; H5 -1.91 -1.01 1.55; C6 -0.59 -2.07 2.98; H7 -1.01 -3.06 2.74; H8 -1.08 -1.73 3.91; H9 0.48 -2.17 3.17; Ru(s) 0.09 -1.42 -0.10; Ru(s) -0.21 1.27 -0.05"}}, "notes": ["No barrier was sought between the gas and its adsorbed state."], "run_times": ["a search for a fragment's poses with the learned potential PET-MAD (89 atoms): 396 s on 16 vCPUs (AMD EPYC).", "a search for a step's saddles with the learned potential PET-MAD (89 atoms): 614 s on 16 vCPUs (AMD EPYC).", "rev-vdW-DF2 search for a saddle and its ends in our DFT code, with the learned potential PET-MAD choosing the steps, 2 runs (89 atoms): 1,499 to 1,854 s each on 16 vCPUs (Intel Xeon).", "rev-vdW-DF2 relaxation of a slab in our DFT code (80 atoms): 45 s on 16 vCPUs (AMD EPYC).", "rev-vdW-DF2 single point on a slab in our DFT code, with a search for lower electronic states, 3 runs (80 to 89 atoms): 31 to 539 s each on 16 vCPUs (AMD EPYC).", "r²SCAN+rVV10 single point on a slab in our DFT code, with a search for lower electronic states, 2 runs (80 to 89 atoms): 170 to 198 s each on 16 vCPUs (AMD EPYC).", "optB88-vdW single point on a slab in our DFT code, with a search for lower electronic states, 2 runs (80 to 89 atoms): 45 to 251 s each on 16 vCPUs (AMD EPYC, Intel Xeon).", "RPBE single point on a slab in our DFT code, with a search for lower electronic states, 2 runs (80 to 89 atoms): 39 to 62 s each on 16 vCPUs (AMD EPYC).", "searches for saddles and their ends with a learned potential, and not DFT (89 atoms): 17 s on one shared H100.", "rev-vdW-DF2 force constants of an adsorbate by finite differences in our DFT code, 2 runs (89 atoms): 1,802 to 2,505 s each on 16 vCPUs (Intel Xeon)."]}